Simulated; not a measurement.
{"material": "amorphous Si₉₃H₇ at 2.188 g/cm³", "family": "covalent amorphous films", "design": {"base": "Si", "second": "H", "second_percent": 7, "third": null, "third_percent": 0, "fourth": null, "fourth_percent": 0, "packing": 95}, "nominal_atomic_percent": {"H": 7.0, "Si": 93.0}, "method": "One cell of this glass, which learned potentials quenched from the melt and DFT then relaxed. One cell's values scatter about the glass's. Springs hindered gas molecules from forming while it was hot, and where there is Si they also hinder any O from bonding to C or H. The density is an input. So fast a quench leaves far more dangling bonds than a real film has, and the composition may really crystallise or unmix. VASP then calculated the cells in r²SCAN+rVV10 at one k-point, without spin. A cell counts as relaxed if no force is over 0.15 eV/Å. A learned potential proposes how the ions follow a strain or a field, and directions in which it slides are pinned. That can leave one cell's modulus a fifth too high. The moduli are Voigt's averages, an upper bound. Neighbours are counted within 0.4 Å of the sum of their covalent radii but not across four-membered rings, and their means are over the atoms other than hydrogen. The mean bond length averages each kind of bond's median, and leaves out bonds to hydrogen. The formation energy is from the elements' crystals and molecules, whose runs had their own cutoff and k-meshes, with no correction. The electrons' responses are plain r²SCAN's. The spectrum is of independent electrons on a finer mesh, with the empty bands raised by HSE06's shift. The index is at 633 nm, from ε∞ in a finite field, with that spectrum's dispersion. A defect's absorption can pull a cell's index below √ε∞.", "check_against_measurements": {"summary": "Against measurements on deposited films, at their measured densities, this method's mean error, and its root-mean-square error in a change, were: Young's modulus 15% high and 31% (9 cases, and 4 with no value); index 31% high and 76% (10 cases, and 7 with no value); dielectric constant κ 4% low and 23% (13 cases, and 1 with no value). Over amorphous materials of all sorts, they were 1% high and 2% for 50 bond lengths, and 1% high and 13% for 53 coordination numbers. The index did no better than predicting no change. No formation energy or thermal conductivity was compared.", "properties": {"Young's modulus": {"bar": "missed, with an error in a change of 31%, against a bar of 22% and 143% for predicting no change", "least_change_taken_as_resolved": "37%"}, "dielectric constant κ": {"bar": "missed, with an error in a change of 23%, against a bar of 15% and 40% for predicting no change", "least_change_taken_as_resolved": "27%"}, "mean bond length": {"bar": "missed, with an error in a change of 2.7% among films, against a bar of 2% and 22% for predicting no change", "least_change_taken_as_resolved": "4%"}, "mean coordination number": {"bar": "missed, with an error in a change of 13% (15% among films), against a bar of 10% and 69% for predicting no change", "least_change_taken_as_resolved": "17%"}}, "failed": {"refractive index": "an error in a change of 76%, against a bar of 3.5% and 18% for predicting no change"}}, "atoms_in_the_cell": {"H": 6, "Si": 96}, "density_g_per_cm3": 2.188, "youngs_modulus_gpa": 101.823, "mean_coordination": 3.958, "mean_bond_length_angstrom": 2.371, "formation_energy_ev_per_atom": 0.277, "pressure_gpa": -1.465, "bulk_modulus_gpa": 63.094, "shear_modulus_gpa": 41.357, "failures": [], "structure_from_the_learned_potential": {"cubic_cell_side_angstrom": 12.705, "positions_angstrom": {"H": [[0.737, 3.003, 7.152], [1.151, 4.965, 10.647], [1.145, 4.814, 8.663], [4.343, 2.743, 11.86], [4.233, 6.436, 9.157], [2.591, 1.068, 7.98]], "Si": [[10.359, 10.954, 3.463], [1.536, 5.994, 7.86], [1.154, 5.186, 1.298], [7.611, 0.285, 5.065], [4.54, 2.054, 5.859], [0.849, 5.568, 3.642], [2.583, 7.884, 11.301], [5.976, 3.382, 4.624], [6.815, 6.043, 2.895], [0.471, 9.036, 1.194], [6.142, 11.86, 7.674], [3.364, 1.698, 9.111], [6.153, 8.24, 2.586], [6.819, 6.942, 7.795], [8.802, 1.652, 6.58], [7.78, 3.767, 6.192], [9.005, 3.269, 2.97], [7.697, 0.252, 12.559], [3.756, 9.221, 7.858], [12.076, 0.208, 8.595], [11.316, 10.406, 5.58], [0.65, 7.126, 12.552], [0.534, 11.111, 0.092], [8.89, 1.219, 9.012], [10.979, 4.428, 8.6], [11.023, 2.308, 12.0], [4.916, 10.512, 9.479], [5.396, 12.65, 5.691], [0.021, 1.998, 10.417], [4.615, 11.326, 3.955], [3.637, 4.984, 1.294], [7.107, 9.956, 10.103], [5.186, 0.245, 9.448], [10.357, 5.686, 0.917], [11.06, 0.227, 2.346], [11.848, 3.767, 1.205], [7.217, 1.877, 3.362], [9.699, 3.129, 10.113], [12.465, 4.453, 10.416], [0.648, 12.424, 1.989], [10.056, 0.287, 0.184], [7.672, 8.482, 0.852], [4.622, 12.427, 1.844], [2.612, 0.722, 2.551], [0.468, 8.898, 5.919], [1.762, 11.813, 10.96], [10.975, 1.814, 5.521], [4.412, 3.435, 7.763], [10.938, 10.84, 12.441], [11.329, 6.305, 11.567], [6.163, 9.579, 4.473], [6.182, 1.38, 1.33], [2.521, 1.656, 4.744], [9.606, 7.629, 2.064], [12.069, 3.433, 6.751], [3.949, 6.69, 5.22], [5.058, 3.307, 0.339], [8.23, 10.782, 4.587], [7.045, 1.231, 10.453], [1.873, 7.597, 4.418], [6.822, 4.621, 12.242], [7.406, 3.608, 10.232], [7.548, 7.692, 9.992], [12.367, 6.93, 6.838], [9.49, 4.752, 4.775], [10.956, 9.494, 1.751], [4.19, 8.706, 1.52], [6.538, 6.953, 12.028], [12.036, 12.574, 6.243], [8.206, 10.91, 8.22], [10.058, 11.939, 9.189], [8.243, 4.771, 1.353], [8.651, 6.796, 4.182], [3.016, 7.311, 9.078], [2.214, 9.099, 2.706], [0.425, 10.922, 9.246], [10.418, 6.665, 8.026], [7.111, 10.601, 12.405], [4.636, 5.097, 3.552], [5.313, 8.248, 6.354], [4.795, 10.626, 0.334], [11.114, 2.377, 3.132], [3.379, 10.196, 11.244], [9.188, 9.731, 6.456], [10.032, 7.759, 10.073], [4.218, 6.95, 12.693], [2.366, 3.999, 4.53], [8.746, 7.426, 6.505], [1.576, 12.255, 5.762], [2.177, 11.241, 3.719], [11.003, 10.008, 10.229], [3.08, 4.954, 6.524], [1.748, 10.35, 7.304], [2.165, 1.453, 11.186], [6.579, 4.509, 8.119], [11.831, 5.213, 5.26]]}}, "structure_relaxed_by_dft": {"cubic_cell_side_angstrom": 12.705, "positions_angstrom": {"H": [[0.75, 3.022, 7.209], [1.17, 4.948, 10.733], [1.145, 4.917, 8.755], [4.379, 2.767, 11.809], [4.27, 6.427, 9.153], [2.513, 1.044, 7.948]], "Si": [[10.394, 10.939, 3.506], [1.557, 6.024, 7.851], [1.162, 5.211, 1.31], [7.613, 0.285, 5.076], [4.462, 2.049, 5.86], [0.82, 5.574, 3.662], [2.599, 7.886, 11.273], [5.929, 3.357, 4.641], [6.836, 6.069, 2.915], [0.489, 9.043, 1.186], [6.185, 11.912, 7.625], [3.289, 1.658, 9.095], [6.195, 8.257, 2.554], [6.811, 6.936, 7.788], [8.82, 1.665, 6.57], [7.754, 3.779, 6.186], [8.99, 3.286, 2.994], [7.662, 0.273, 12.527], [3.797, 9.257, 7.83], [12.114, 0.223, 8.599], [11.338, 10.383, 5.615], [0.652, 7.133, 12.527], [0.508, 11.1, 0.055], [8.914, 1.216, 9.028], [10.979, 4.427, 8.617], [11.021, 2.291, 12.015], [4.908, 10.529, 9.51], [5.362, 12.662, 5.664], [0.029, 1.981, 10.432], [4.671, 11.3, 3.936], [3.656, 5.005, 1.32], [7.103, 9.96, 10.089], [5.153, 0.251, 9.386], [10.365, 5.686, 0.929], [11.022, 0.224, 2.376], [11.863, 3.783, 1.229], [7.202, 1.882, 3.361], [9.682, 3.148, 10.135], [12.492, 4.439, 10.413], [0.599, 12.501, 1.877], [10.015, 0.303, 0.203], [7.702, 8.523, 0.825], [4.611, 12.436, 1.832], [2.571, 0.614, 2.636], [0.482, 8.886, 5.919], [1.762, 11.813, 10.96], [11.011, 1.798, 5.526], [4.364, 3.402, 7.772], [10.9, 10.861, 12.445], [11.316, 6.287, 11.572], [6.204, 9.56, 4.462], [6.16, 1.405, 1.314], [2.429, 1.672, 4.764], [9.632, 7.65, 2.063], [12.082, 3.43, 6.779], [3.956, 6.629, 5.213], [5.041, 3.333, 0.324], [8.254, 10.777, 4.606], [7.023, 1.241, 10.399], [1.889, 7.58, 4.421], [6.829, 4.647, 12.27], [7.387, 3.633, 10.244], [7.546, 7.695, 9.974], [12.368, 6.928, 6.839], [9.466, 4.786, 4.788], [10.972, 9.512, 1.749], [4.22, 8.7, 1.514], [6.556, 6.98, 12.021], [12.053, 12.552, 6.266], [8.202, 10.877, 8.204], [10.073, 11.945, 9.12], [8.25, 4.799, 1.376], [8.661, 6.836, 4.173], [3.073, 7.336, 9.049], [2.24, 9.07, 2.693], [0.417, 10.897, 9.264], [10.419, 6.651, 8.023], [7.111, 10.617, 12.384], [4.716, 5.086, 3.53], [5.315, 8.221, 6.326], [4.8, 10.624, 0.327], [11.095, 2.381, 3.143], [3.363, 10.204, 11.257], [9.194, 9.698, 6.467], [10.029, 7.744, 10.075], [4.234, 6.957, 12.675], [2.358, 3.984, 4.456], [8.748, 7.404, 6.495], [1.583, 12.179, 5.782], [2.279, 11.151, 3.792], [10.965, 10.021, 10.232], [3.02, 4.905, 6.5], [1.739, 10.32, 7.336], [2.175, 1.434, 11.197], [6.536, 4.499, 8.114], [11.816, 5.207, 5.276]]}}, "run_times": ["melt and quenches on learned NEPs in LAMMPS, and an anneal on PET-MAD-S 1.6, 6 runs (102 to 108 atoms): 2,590 to 4,392 s each on 4 vCPUs (AMD EPYC, Intel Xeon).", "r²SCAN+rVV10 relaxation in VASP, 6 runs (102 to 108 atoms): 174 to 892 s each on 16 vCPUs (AMD EPYC, Intel Xeon).", "r²SCAN response to a field in VASP, 2 runs (102 to 107 atoms): 1,300 to 2,084 s each on 16 vCPUs (AMD EPYC).", "r²SCAN+rVV10 force constants in VASP, 2 runs (102 to 107 atoms): 439 to 593 s each on 16 vCPUs (AMD EPYC).", "r²SCAN+rVV10 elastic constants in VASP, 6 runs (102 to 108 atoms): 451 to 794 s each on 16 vCPUs (AMD EPYC).", "HSE06 levels in VASP, 4 runs (102 to 107 atoms): 79 to 110 s each on 16 vCPUs (AMD EPYC, Intel Xeon).", "r²SCAN optical spectrum in VASP, 4 runs (102 to 107 atoms): 356 to 578 s each on 16 vCPUs (AMD EPYC).", "r²SCAN response to a field in VASP, with no result, 2 runs: 47 to 57 s each on 16 vCPUs (AMD EPYC)."]}